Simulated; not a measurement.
{"material": "amorphous SiO₂/largely crystalline HfO₂ with an oxide layer of 50% In and 50% Mo", "family": "dipole layers between amorphous silica and largely crystalline hafnia", "design": {"dopant": "Mo", "codopant": "In", "share": 50}, "added_cations_1e14_per_cm2": {"In": 3.63, "Mo": 3.63}, "method": "Learned potentials made this structure. NEP89 quenched the two films, and PET-MAD relaxed them, and then, with every mass set to 25 u, melted the middle of the stack at 5000 K, held it at 3200 K for 4.5 ps, cooled it to 1400 K in 9 ps and then to 100 K, and relaxed it. r²SCAN at 500 eV (PAW, Γ point, dipole correction) then relaxed it for up to 12 steps, towards 0.12 eV/Å. Atoms tagged 0 stayed where the potentials put them, and those tagged 2 moved as one body. The undoped stacks' and crystalline oxides' values were calculated beforehand in the DFT code, with the same PAW files. A threshold shift is the vacuum step of a blank, which is the same stack with a layer of HfO₂, less this stack's.", "check_against_measurements": "This method missed its check: for six elements, differences between mean shifts were 0.32 V off, where 0.25 was allowed and predicting no change gives 0.44. That supports a large change's direction, and not its size. The other quantities are unchecked. No measured shift was compared for In. No measured shift was compared for Mo.", "limits": "There is no silicon channel, gate metal or fixed charge, and the layer was put at the interface by hand. The potentials have no explicit long-range electrostatics. PET-MAD's energies favour large dipoles more than r²SCAN's do, so it probably exaggerates differences between layers. The slab's free faces can set its gap. The melt's height is fixed by an assumed volume for each oxide, which the added thickness mostly repeats.", "note": "This is one small glass. Its step scatters from glass to glass by 0.6 to 1.2 V, depending on the layer, so only the mean of many is a prediction. A state's shares are as the DFT code divides it among the atoms, and another division would give other shares.", "zero_of_the_shifts": "The blank only adds HfO₂ to HfO₂, which should shift nothing, yet its vacuum step lies 0.26 ± 0.05 V from that of the stack with no layer, for an unknown cause. So the zero of these shifts is unsure by about that much, and those from the blank were mostly more negative than the measured ones. This layer's mean shift is negative from the blank and positive from the stack with no layer, so the calculation doesn't show which way it moves a threshold.", "threshold_shift_of_all_cells_V": {"mean": -0.236, "standard_error": 0.079, "cells": 126, "mean_from_the_stack_with_no_layer": 0.022}, "r2SCAN": {"vacuum_step_hafnia_less_silica_eV": -0.996, "slab_gap_eV": 2.393, "highest_filled_state_shares": {"O": 0.94, "Si": 0.0, "Hf": 0.06, "Mo": 0.0, "In": 0.0}, "lowest_empty_state_shares": {"O": 0.35, "Si": 0.0, "Hf": 0.02, "Mo": 0.59, "In": 0.04}, "threshold_shift_V": -0.631, "largest_force_left_eV_per_angstrom": 0.115, "dopants": {"In": {"effective_coordination_number": 4.58, "oxygen_bond_angstrom": 2.103, "share_of_its_oxygens_on_Si": 0.16, "share_of_its_oxygens_on_Hf": 0.42}, "Mo": {"effective_coordination_number": 4.31, "oxygen_bond_angstrom": 1.812, "share_of_its_oxygens_on_Si": 0.11, "share_of_its_oxygens_on_Hf": 0.42}}, "Si_O_Si_bridges": 46, "oxygens_on_one_Si": 4, "O_O_bonds": 0}, "structure_from_the_learned_potentials": {"cell_angstrom": [10.5, 10.5, 30.0], "elements": "O O O Si O Si Si Si O O O O O O Si O Si Si O O O O O O Si O Si O O Si Si Si O Si O O O Si Si O O O O O O O O Si O O O Si O Si O O O O O O Si O Si O Si O Si O Si O Si O O O O O O O Hf O O O O O O Hf Hf Hf O Hf O Hf O O Hf O O O O O O O O O O Hf O O Hf O O O O Hf O Hf Hf O O O O Hf O Hf O O Hf O O O Hf Hf O O Hf Hf Hf Hf O Hf Hf O O Hf Mo In Mo O O Mo In O O O O O O O O O O O O O O O O In Mo In", "tags": "10100011111111100111100011000101010111110011101110101110000000100111000011211211212212221111122212121121122211221111222221211221111121222221222111111111111111111111111111", "positions_angstrom": [[5.092, 8.162, 11.424], [4.009, 0.845, 5.834], [1.301, 1.56, 12.19], [4.506, 9.771, 5.949], [3.148, 3.468, 6.301], [2.521, 4.906, 6.897], [3.214, 4.928, 9.817], [9.129, 2.968, 9.341], [5.296, 0.256, 12.297], [6.542, 6.628, 13.829], [9.375, 2.407, 12.549], [10.199, 9.154, 12.243], [1.877, 5.549, 10.474], [8.011, 4.669, 12.716], [5.399, 1.886, 12.185], [4.399, 2.02, 8.194], [7.486, 9.611, 6.14], [4.027, 2.047, 9.81], [4.152, 2.613, 12.907], [3.262, 0.874, 10.677], [7.425, 9.397, 12.008], [7.993, 0.663, 5.999], [10.472, 0.589, 6.383], [8.596, 8.468, 5.726], [5.92, 9.572, 11.406], [6.814, 6.278, 11.098], [9.773, 7.464, 6.282], [3.448, 8.718, 5.237], [9.188, 4.302, 8.411], [2.536, 0.506, 12.139], [3.411, 1.947, 6.896], [7.457, 6.179, 12.599], [0.634, 7.739, 5.392], [0.272, 2.709, 11.787], [2.069, 1.305, 7.554], [2.231, 9.423, 11.883], [1.312, 6.962, 12.594], [8.774, 8.585, 11.681], [1.691, 5.399, 12.063], [7.991, 3.169, 10.478], [2.666, 6.396, 6.189], [0.243, 10.16, 8.779], [8.894, 8.61, 10.048], [3.109, 3.352, 10.083], [0.635, 4.214, 12.337], [9.349, 5.873, 6.209], [5.922, 9.934, 9.821], [1.046, 8.392, 11.73], [0.871, 7.988, 10.178], [8.902, 1.745, 8.277], [5.422, 2.252, 10.6], [9.834, 4.478, 6.922], [4.442, 5.691, 10.498], [8.02, 3.179, 12.116], [0.018, 2.745, 10.175], [1.863, 9.152, 7.078], [10.144, 7.732, 7.858], [6.03, 9.548, 5.367], [9.42, 3.087, 6.117], [0.948, 4.583, 7.071], [9.185, 1.55, 6.677], [3.348, 5.159, 8.255], [5.487, 6.894, 10.449], [7.209, 9.273, 7.703], [2.166, 7.961, 5.963], [6.808, 2.361, 12.791], [10.269, 8.643, 9.177], [8.752, 7.15, 12.423], [1.078, 0.036, 7.439], [4.611, 9.432, 7.546], [5.838, 8.989, 8.501], [5.655, 7.423, 8.889], [5.125, 4.243, 17.296], [0.906, 6.043, 19.136], [1.796, 4.339, 24.71], [4.968, 8.101, 17.216], [8.455, 3.39, 19.508], [4.235, 0.83, 24.76], [2.071, 9.619, 20.641], [1.912, 0.328, 16.822], [1.831, 2.592, 22.754], [0.852, 2.801, 18.868], [1.795, 0.838, 24.707], [7.048, 7.833, 24.711], [0.799, 0.828, 21.146], [5.673, 4.333, 23.237], [0.424, 4.335, 23.235], [8.341, 6.082, 24.335], [5.904, 2.46, 19.151], [10.124, 4.33, 19.378], [2.989, 0.387, 13.711], [2.245, 5.953, 20.639], [3.134, 7.75, 20.802], [4.238, 4.332, 24.761], [5.672, 0.831, 23.238], [9.485, 0.834, 24.763], [3.378, 2.511, 18.799], [1.833, 9.583, 22.753], [3.28, 4.185, 20.759], [9.488, 4.334, 24.76], [0.76, 9.444, 18.99], [0.601, 7.932, 21.115], [9.804, 2.586, 22.945], [7.352, 8.858, 16.369], [3.562, 5.997, 19.005], [8.339, 9.581, 24.336], [9.809, 9.587, 22.947], [4.556, 2.581, 22.947], [7.228, 9.76, 20.632], [0.684, 4.245, 21.119], [7.083, 6.084, 22.752], [9.807, 6.084, 22.941], [3.591, 9.515, 19.179], [7.235, 2.418, 20.638], [5.893, 7.915, 21.004], [4.823, 4.322, 19.239], [8.338, 2.583, 24.338], [4.557, 9.58, 22.945], [7.084, 9.578, 22.754], [7.047, 4.336, 24.708], [1.797, 7.832, 24.704], [3.316, 10.0, 15.408], [1.834, 6.08, 22.748], [10.098, 7.596, 19.418], [3.186, 2.584, 15.414], [4.558, 6.081, 22.944], [0.422, 0.837, 23.237], [5.8, 0.751, 21.081], [3.232, 0.87, 20.784], [6.16, 4.388, 21.029], [4.558, 0.84, 19.237], [1.986, 2.475, 20.609], [9.489, 7.832, 24.757], [8.259, 8.192, 19.976], [0.424, 7.833, 23.232], [5.676, 7.831, 23.238], [3.088, 6.081, 24.333], [3.087, 2.583, 24.336], [4.237, 7.831, 24.761], [7.19, 6.28, 20.638], [3.089, 9.58, 24.335], [7.081, 2.582, 22.755], [7.044, 0.832, 24.708], [4.598, 7.697, 19.175], [6.276, 10.152, 16.799], [2.046, 2.368, 17.192], [3.715, 3.913, 14.35], [5.381, 9.806, 15.139], [6.277, 10.029, 18.76], [0.419, 9.556, 17.098], [1.852, 6.94, 14.836], [7.086, 1.222, 16.465], [6.064, 6.099, 19.073], [3.575, 8.05, 14.714], [8.207, 3.883, 15.419], [8.384, 0.782, 20.604], [1.352, 8.846, 15.579], [10.499, 5.867, 14.906], [2.883, 5.194, 15.36], [4.487, 0.462, 17.088], [9.674, 0.124, 16.762], [0.492, 3.215, 15.951], [9.58, 5.085, 17.47], [5.403, 4.142, 14.656], [9.067, 5.912, 20.167], [10.076, 7.96, 17.365], [3.025, 5.014, 12.867], [5.554, 7.59, 15.28], [9.817, 4.511, 15.842], [6.46, 3.181, 16.352]]}, "structure_after_r2SCAN": {"cell_angstrom": [10.5, 10.5, 30.0], "elements": "O O O Si O Si Si Si O O O O O O Si O Si Si O O O O O O Si O Si O O Si Si Si O Si O O O Si Si O O O O O O O O Si O O O Si O Si O O O O O O Si O Si O Si O Si O Si O Si O O O O O O O Hf O O O O O O Hf Hf Hf O Hf O Hf O O Hf O O O O O O O O O O Hf O O Hf O O O O Hf O Hf Hf O O O O Hf O Hf O O Hf O O O Hf Hf O O Hf Hf Hf Hf O Hf Hf O O Hf Mo In Mo O O Mo In O O O O O O O O O O O O O O O O In Mo In", "tags": "10100011111111100111100011000101010111110011101110101110000000100111000011211211212212221111122212121121122211221111222221211221111121222221222111111111111111111111111111", "positions_angstrom": [[5.177, 8.133, 11.436], [4.009, 0.845, 5.834], [1.398, 1.533, 12.146], [4.506, 9.771, 5.949], [3.148, 3.468, 6.301], [2.521, 4.906, 6.897], [3.268, 4.92, 9.819], [9.177, 2.959, 9.326], [5.377, 0.274, 12.258], [6.717, 6.557, 13.747], [9.483, 2.354, 12.51], [10.261, 9.189, 12.192], [1.941, 5.536, 10.482], [8.173, 4.64, 12.616], [5.498, 1.899, 12.125], [4.399, 2.02, 8.194], [7.486, 9.611, 6.14], [4.086, 2.047, 9.803], [4.27, 2.715, 12.797], [3.348, 0.854, 10.648], [7.482, 9.373, 12.019], [7.993, 0.663, 5.999], [10.472, 0.589, 6.383], [8.596, 8.468, 5.726], [5.984, 9.555, 11.406], [6.905, 6.25, 11.025], [9.773, 7.464, 6.282], [3.448, 8.718, 5.237], [9.188, 4.302, 8.411], [2.631, 0.485, 12.111], [3.411, 1.947, 6.896], [7.604, 6.138, 12.498], [0.634, 7.739, 5.392], [0.37, 2.677, 11.74], [2.069, 1.305, 7.554], [2.306, 9.41, 11.857], [1.38, 6.991, 12.514], [8.84, 8.594, 11.658], [1.747, 5.405, 12.071], [8.046, 3.107, 10.461], [2.666, 6.396, 6.189], [0.243, 10.16, 8.779], [8.911, 8.623, 10.028], [3.172, 3.347, 10.102], [0.74, 4.17, 12.308], [9.349, 5.873, 6.209], [5.953, 9.919, 9.823], [1.099, 8.405, 11.683], [0.915, 8.001, 10.131], [8.902, 1.745, 8.277], [5.508, 2.247, 10.54], [9.834, 4.478, 6.922], [4.504, 5.669, 10.502], [8.134, 3.131, 12.086], [0.084, 2.739, 10.132], [1.863, 9.152, 7.078], [10.144, 7.732, 7.858], [6.03, 9.548, 5.367], [9.42, 3.087, 6.117], [0.948, 4.583, 7.071], [9.185, 1.55, 6.677], [3.348, 5.159, 8.255], [5.55, 6.874, 10.443], [7.209, 9.273, 7.703], [2.166, 7.961, 5.963], [6.913, 2.327, 12.75], [10.282, 8.645, 9.166], [8.88, 7.127, 12.326], [1.078, 0.036, 7.439], [4.611, 9.432, 7.546], [5.838, 8.989, 8.501], [5.655, 7.423, 8.889], [5.683, 4.482, 17.107], [1.296, 6.205, 18.95], [2.209, 4.517, 24.504], [5.119, 8.342, 17.002], [8.847, 3.546, 19.28], [4.648, 1.008, 24.554], [2.415, 9.801, 20.43], [2.272, 0.321, 16.665], [2.244, 2.77, 22.547], [1.236, 2.928, 18.695], [2.208, 1.017, 24.5], [7.461, 8.011, 24.505], [1.194, 0.994, 20.925], [6.086, 4.511, 23.031], [0.837, 4.513, 23.028], [8.754, 6.26, 24.128], [6.312, 2.611, 18.912], [10.523, 4.475, 19.175], [3.163, 0.401, 13.653], [2.648, 6.116, 20.434], [3.535, 7.922, 20.597], [4.651, 4.51, 24.555], [6.085, 1.009, 23.032], [9.898, 1.012, 24.556], [3.773, 2.654, 18.586], [2.246, 9.761, 22.546], [3.697, 4.35, 20.545], [9.901, 4.512, 24.554], [1.113, 9.538, 18.752], [1.011, 8.102, 20.918], [10.217, 2.764, 22.738], [7.602, 8.822, 16.215], [3.961, 6.175, 18.805], [8.752, 9.759, 24.13], [10.222, 9.765, 22.741], [4.969, 2.759, 22.741], [7.616, 9.925, 20.44], [1.093, 4.413, 20.913], [7.496, 6.262, 22.545], [10.22, 6.262, 22.735], [3.918, 9.715, 18.996], [7.634, 2.583, 20.417], [6.274, 8.1, 20.827], [5.25, 4.539, 19.022], [8.751, 2.762, 24.131], [4.97, 9.758, 22.738], [7.497, 9.756, 22.547], [7.46, 4.514, 24.501], [2.21, 8.01, 24.498], [3.671, 9.973, 15.309], [2.246, 6.258, 22.542], [10.476, 7.738, 19.243], [3.627, 2.56, 15.38], [4.971, 6.259, 22.738], [0.834, 1.015, 23.031], [6.203, 0.934, 20.873], [3.636, 1.05, 20.61], [6.561, 4.568, 20.79], [4.949, 1.002, 19.062], [2.407, 2.649, 20.417], [9.902, 8.01, 24.551], [8.665, 8.338, 19.875], [0.837, 8.011, 23.026], [6.089, 8.009, 23.031], [3.501, 6.259, 24.127], [3.5, 2.761, 24.13], [4.65, 8.009, 24.555], [7.583, 6.477, 20.433], [3.502, 9.758, 24.129], [7.494, 2.76, 22.548], [7.457, 1.01, 24.501], [4.956, 7.912, 19.019], [6.606, 10.212, 16.608], [2.37, 2.343, 17.054], [4.046, 3.917, 14.344], [5.734, 9.903, 14.951], [6.604, 10.068, 18.595], [0.751, 9.552, 16.851], [2.35, 6.862, 14.609], [7.497, 1.249, 16.324], [6.45, 6.349, 18.867], [3.976, 8.089, 14.464], [8.616, 3.893, 15.241], [8.767, 0.946, 20.355], [1.775, 8.74, 15.481], [10.958, 5.822, 14.698], [3.388, 5.224, 15.437], [4.888, 0.589, 16.91], [10.072, 0.146, 16.375], [0.91, 3.136, 15.689], [10.116, 5.072, 17.222], [5.758, 4.061, 14.512], [9.437, 6.048, 19.924], [10.308, 8.04, 17.209], [3.039, 5.144, 13.0], [5.89, 7.618, 15.206], [10.261, 4.462, 15.601], [6.893, 3.21, 16.252]]}, "run_times": ["melt and quench of 2 cells with the learned potential PET-MAD, 64 runs (170 atoms): 1,964 to 9,350 s each on 4 vCPUs (AMD EPYC, Intel Xeon).", "r²SCAN relaxation, 128 runs (170 atoms): 116 to 1,309 s each on 16 vCPUs (AMD EPYC, Intel Xeon).", "HSE06 single point, 4 runs (170 atoms): 805 to 995 s each on 16 vCPUs (Intel Xeon)."]}